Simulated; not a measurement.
{"formula": "CuZnSnO4", "space_group": "Imma", "property": "orbital make-up of the electronic states", "method": {"name": "r²SCAN+U (U = 3 eV on Cu), with Löwdin's projections of the states", "program": "our DFT code", "known_error": "In our tests on eleven compounds of Cr to Ni, VASP's U, which acts on other orbitals than our DFT code's, gave the d states 1 to 9 points more of the valence edge, in one made the lowest empty state another band's, and moved the d states' centre up by up to 0.4 eV and the anion's p down by up to 0.6 in the five where those were compared, while another choice of orbitals often changes a share by 10 to 60% of itself."}, "notes": ["Our DFT code projects the states on free atoms' orbitals, made orthogonal by Löwdin's method, and our own script averages over energy, so counts and shares are approximate.", "A shell's centre is the mean energy of the middle 80% of its filled states, over all its element's atoms, and its marks are the means around their 10% and 90% points. Its count includes its share of the bonds, so a formally empty shell has one too.", "What a shell has below the lowest energy that is counted, as in the 2s bands of N, O and F, is left out, so its count can be short.", "In our tests against measurement (in arXiv:1505.05245 and arXiv:2007.11150), r²SCAN put the d states of Zn and Cd 1.6 to 3.2 eV too high.", "Energies are from the valence-band top, and states are counted down to −12 eV, or −17 for Zn 3d and Sn 5s. A shell may have gaps between its marks, so its centre is a mean and needn't be a level. Weight in a distant band can pull a mark far out, and the centre too.", "The U lowers the filled states of the shell that it acts on and raises the empty ones, so these figures depend on its size.", "The shares of the highest filled and the lowest empty state are means over any states that are degenerate with them. Those within 0.3 eV can differ, since a flatter band nearby can outweigh that state.", "The rest of the states lies in shells that aren't named, such as most elements' outer s, or in no orbital, as between the atoms. At the lowest empty state it is so large that the named shells are a poor description. Most metals' empty p shells aren't projected on, so their neighbours' counts and shares take in part of that weight.", "These states are calculated without spin–orbit coupling, which would split Sn 5p.", "The remaining notes are on the crystal's structure and ground state.", "In our tests on ten oxides and oxychlorides of divalent Cu, the gap in r²SCAN with a U missed measured ones by 0.4 eV on average, and was from 1.0 too narrow to 0.4 too wide.", "r²SCAN+U can choose the wrong magnetic order, or give one to a crystal that really has none."], "caution": "The crystal's structure or ground state is in some doubt; see the notes after the results.", "values": {"filled_shells": {"Cu 3d": {"electrons_per_atom": 9.2, "centre_eV": -3.34, "lower_mark_eV": -5.6, "upper_mark_eV": -1.3}, "Zn 3d": {"electrons_per_atom": 9.9, "centre_eV": -4.85, "lower_mark_eV": -5.8, "upper_mark_eV": -2.8}, "Sn 5s": {"electrons_per_atom": 0.6, "centre_eV": -6.92, "lower_mark_eV": -7.5, "upper_mark_eV": -4.0}, "Sn 5p": {"electrons_per_atom": 0.9, "centre_eV": -4.55, "lower_mark_eV": -6.2, "upper_mark_eV": -2.4}, "O 2p": {"electrons_per_atom": 5.2, "centre_eV": -3.17, "lower_mark_eV": -6.2, "upper_mark_eV": -1.0}}, "shares_within_0.3_eV_of_the_valence_band_top_percent": {"O 2p": 70, "Cu 3d": 26, "Zn 3d": 2, "the rest": 2}, "shares_within_0.3_eV_of_the_conduction_band_bottom_percent": {"Cu 3d": 54, "O 2p": 21, "Sn 5s": 4, "Sn 5p": 1, "the rest": 20}, "shares_of_the_highest_filled_state_percent": {"O 2p": 78, "Cu 3d": 19, "Zn 3d": 1, "the rest": 1}, "shares_of_the_lowest_empty_state_percent": {"Sn 5s": 21, "O 2p": 6, "Cu 3d": 1, "the rest": 73}}, "structure": {"cell": {"a": 5.81, "b": 6.129, "c": 9.075}, "sites": [["Cu", "4c", 0.25, 0.25, 0.25], ["Zn", "4e", 0, 0.25, 0.6519], ["Sn", "4a", 0, 0, 0], ["O", "8h", 0, 0.0277, 0.2286], ["O", "8i", 0.237, 0.25, 0.9866]], "relaxed_in": "r²SCAN+U (U = 3 eV on Cu)", "starting_structure": "a calculated one from the Alexandria database"}, "ground_state": {"method": "r²SCAN+U", "program": "our DFT code", "energy_above_hull_meV_per_atom": 24, "magnetic_order": "antiferromagnetic"}, "notes_on_the_results": {"notes": ["The remaining notes are on the crystal's structure and ground state.", "The electrons with a U may settle in several states, and this is the lowest that a search found in this cell."]}, "run_times": {"this_property": ["Our DFT code, r²SCAN+U single point with density of states (28 atoms, 5×5×5 k-mesh, 12×12×12 k-mesh for the density of states, spin-polarised): 3.1 min on 16 vCPUs (AMD EPYC)."]}}